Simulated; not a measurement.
{"formula": "Mg7IrPt2", "space_group": "P3m1", "property": "Bader charges", "method": {"name": "r²SCAN, with Bader's analysis of the density", "program": "our DFT code", "known_error": "In our tests on over 100 crystals, our DFT code's and VASP's mean charges of an element differed by 0.01 e in the median, and by about 0.3 e at most, in perchlorates, where our DFT code's match a calculation with all the electrons."}, "notes": ["Sites are numbered by element in the order of the structure's list, and are given only where an element's atoms differ by 0.05 e or more.", "A Bader charge is not an oxidation state: in a salt it's usually smaller, and in an alloy it also counts how the atoms share the space.", "Our own script averages the atoms' charges, and gives any maximum of the density on a bond between two like atoms of a non-metal or metalloid to those atoms.", "Electrons between the atoms, as in an electride, count as an atom's unless the density has a maximum there.", "The values leave out spin–orbit coupling."], "values": {"mean_charges_e": {"Mg": 1.52, "Ir": -4.0, "Pt": -3.32}, "charges_of_unlike_sites_e": {"Pt1": -3.13, "Pt2": -3.52}, "mean_basin_volumes_Å3": {"Mg": 6.7, "Ir": 47.6, "Pt": 47.0}}, "structure": {"cell": {"a": 4.497, "c": 10.764}, "sites": [["Mg", "1a", 0, 0, 0], ["Mg", "1a", 0, 0, 0.2557], ["Mg", "1a", 0, 0, 0.5215], ["Mg", "1b", "1/3", "2/3", 0.3699], ["Mg", "1b", "1/3", "2/3", 0.8507], ["Mg", "1c", "2/3", "1/3", 0.1414], ["Mg", "1c", "2/3", "1/3", 0.6771], ["Ir", "1b", "1/3", "2/3", 0.1114], ["Pt", "1a", 0, 0, 0.7603], ["Pt", "1c", "2/3", "1/3", 0.4145]], "relaxed_in": "r²SCAN", "starting_structure": "a calculated one from the Alexandria database"}, "ground_state": {"method": "r²SCAN", "program": "our DFT code", "energy_above_hull_meV_per_atom": 61, "magnetic_order": "none"}, "run_times": {"this_property": ["Our DFT code, r²SCAN single point with Bader charges (10 atoms, 605 k-points): 28 s on 4 vCPUs (AMD EPYC)."]}}